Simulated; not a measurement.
{"formula": "Cu3NbTe4", "space_group": "P-43m", "property": "point defect", "of": {"defect": "Nb on Cu's site"}, "method": {"name": "DD-RSH-CAM supercell at one k-point, with the atoms held where r²SCAN+rVV10 left them after a search in PBEsol, and corrected for its size", "program": "VASP 6.6.1, with our DFT code for the band gap and the permittivities, and pydefect 0.10.1 for the correction", "known_error": "This sort of defect wasn't checked systematically, but donors' levels deeper than 0.1 eV were 0.4 eV from measured ones on average, and anion vacancies' 0.2 eV."}, "notes": ["Charges from +4 to −2 were calculated, in a supercell of 48 atoms whose images lie 10.2 Å apart. There, at one mean-value k-point, away from Γ, VASP relaxed 25 defect structures with PBEsol, and then, with r²SCAN+rVV10, the best at each charge that the defect held. A relaxation stops, often at its first step in the second functional, once it is predicted to gain under 4 meV more in the first or 8 meV in the second, and that gain is counted. One that runs out of steps may have up to 50 meV left. The size correction (after Kumagai and Oba) uses a static permittivity of 9.8.", "Where Nb has a partly filled d or f shell, its levels are less sure, since its structures and spins come from semilocal functionals, and a hybrid too can misplace such a shell.", "Each charge's spin was chosen at a k-point that splits degenerate levels, and in PBEsol unless another came close there, so a higher one may be the true one. Only the nearest neighbours are listed, so longer bonds may be left out.", "The remaining notes are on the crystal's structure and ground state.", "r²SCAN+rVV10 puts Cu's and Ag's filled d levels too high, so such a compound's gap is typically 0.6 to 1.1 eV too narrow, and can close."], "structure": {"cell": {"a": 5.906}, "sites": [["Cu", "3c", 0, 0.5, 0.5], ["Nb", "1b", 0.5, 0.5, 0.5], ["Te", "4e", 0.2408, 0.2408, 0.2408]], "relaxed_in": "r²SCAN+rVV10", "starting_structure": "a calculated one from the Materials Project"}, "values": {"host_band_gap_eV": 1.63, "stable_charges": [1, 0, -1], "transition_levels": [{"charges": "+1/0", "above_valence_band_eV": 0.61, "below_conduction_band_eV": 1.02}, {"charges": "0/-1", "above_valence_band_eV": 1.27, "below_conduction_band_eV": 0.36}]}, "ground_state": {"method": "r²SCAN+rVV10", "program": "our DFT code", "energy_above_hull_meV_per_atom": 0, "magnetic_order": "none"}, "notes_on_the_results": {"notes": ["VASP then ran DD-RSH-CAM on five of the defect's structures and on the perfect cell, with the atoms held. Those are the states that were stable in r²SCAN or might become so, with any other spin that lay lowest in PBEsol but that neither of the two could hold, and the hybrid hasn't tested any other charge. The valence-band top is the perfect cell's highest level, moved by r²SCAN's step from its k-point to the true top, and the gap of 1.6 eV is DD-RSH-CAM's by our DFT code. These values leave out spin–orbit coupling, which narrows the ground state's gap by 0.08 eV. DD-RSH-CAM's share of exact exchange falls from 100% at short range to 11% at long range, which is the inverse of the crystal's electronic permittivity, and is half way between at 0.4 Å. Where a band edge is made of d levels whose shell isn't full, DD-RSH-CAM's gap can be far too wide: by 1 to 3 eV in the monoxides from MnO to NiO (Liu et al., 2020, J. Phys.: Condens. Matter 32, 015502). In our tests it is 0.7 eV too wide in TiO₂, whose shell is empty, and in LiCoO₂, whose cobalt has no moment, it is 6.5 eV where HSE06 gives 4.2. In our tests DD-RSH-CAM gives Cu₂O its measured gap, but makes those of CuCl, CuBr and CuI 0.5 to 0.8 eV too wide.", "As the Fermi level rises through the gap, the defect's charge goes from +1 to 0, then −1. (+1/0) lies 0.61 eV above the valence-band top and 1.02 eV below the conduction-band bottom. (0/−1) lies 1.27 eV above the valence-band top and 0.36 eV below the conduction-band bottom.", "Counting from the valence-band top, the study from r²SCAN+rVV10's energies, in HSE06's gap of 1.5 eV, has (+2/+1) at 0.08 eV; (+1/0) at 0.62 eV; (0/−1) at 1.24 eV. That puts (+2/+1) 1.44 eV, (+1/0) 0.90 eV and (0/−1) 0.28 eV below HSE06's conduction-band bottom.", "At a charge of +1, with one unpaired electron and 76% of the atoms' spin on three Nb, it has 4 Te at 2.72 Å and 2 Nb at 2.98 Å, where Cu had 4 Te at 2.59 Å and 2 Nb at 2.95 Å. At a charge of 0, with two unpaired electrons and 49% of the atoms' spin on one Nb, it has 4 Te at 2.74 Å and 2 Nb at 3.00 Å, where Cu had 4 Te at 2.59 Å and 2 Nb at 2.95 Å. At a charge of −1, with one unpaired electron and 78% of the atoms' spin on one Nb, it has 4 Te at 2.72 Å and 2 Nb at 3.03 Å, where Cu had 4 Te at 2.59 Å and 2 Nb at 2.95 Å."]}, "run_times": {"this_property": ["Our DFT code, r²SCAN DFPT permittivity and Born charges with their ground state (8 atoms, 5×5×5 k-mesh, further k-points of its own for the field's response): 46 s on 4 vCPUs (AMD EPYC).", "Our DFT code, RPA@r²SCAN dielectric matrix at one q-point with its ground state (8 atoms, 4 k-points, 859 empty bands, 150 eV screening cutoff): 8 s on 16 vCPUs (AMD EPYC).", "Our DFT code, DD-RSH-CAM single point (8 atoms, 5×5×5 k-mesh): 43 s on 16 vCPUs (AMD EPYC).", "Our DFT code, DD-RSH-CAM's screened stand-in single point with band energies (8 atoms, 5×5×5 k-mesh, bands at 5 k-points): 2.2 min on 16 vCPUs (AMD EPYC).", "Our DFT code, r²SCAN single point, 2 runs (8 atoms): 13 s (256 k-points) and 15 s (54 k-points) on 4 vCPUs.", "Our DFT code, r²SCAN single point with band energies, 3 runs (8 atoms): from 7 s (54 k-points, bands at 19 k-points) to 11 s (5×5×5 k-mesh, bands at 4 k-points) on 4 vCPUs (Intel Xeon), summing to 26 s.", "Our DFT code, HSE06 single point with band energies (8 atoms, 5×5×5 k-mesh, bands at 5 k-points): 77 s on 16 vCPUs (AMD EPYC).", "Our DFT code, r²SCAN DFPT Γ-point phonons, permittivity and Born charges with their ground state (8 atoms, 5×5×5 k-mesh, further k-points of its own for the field's response): 90 s on 16 vCPUs (AMD EPYC).", "pydefect, finite-size charge corrections, 27 runs: 2 to 3 s each on 4 vCPUs (AMD EPYC), summing to 68 s.", "Its runs, timed or not, include those on the perfect crystal, and the semilocal search for the defect's structures."]}}